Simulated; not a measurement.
{"formula": "Mn2RhPd", "space_group": "Cmmm", "property": "plasma frequency and Fermi velocity", "method": {"name": "r²SCAN", "program": "The DFT code and BoltzTraP2 26.3.1", "known_error": "In our tests on 28 metals, its plasma frequencies missed the measured ones by 13% in the median and were mostly too high, most of all in the magnets Fe and FeSn, at 1.7 and 2.6 times the measured."}, "notes": ["BoltzTraP2 interpolated the bands from 729 irreducible k-points. The sums over the Fermi surface are at 300 K, without spin–orbit coupling. The plasma frequency is Drude's, unscreened. All electrons are taken to have one mean free path λ, which isn't calculated. Correlations that make electrons heavier are left out.", "These are the figures of the magnetic order that is given, and can change much with that order.", "The remaining notes are on the crystal's structure and ground state.", "r²SCAN can give a metal moments that are too large, or that the real one lacks, and can choose the wrong order.", "r²SCAN's large moments on Mn made several metals' volumes over 5% too large in our tests."], "structure": {"cell": {"a": 5.665, "b": 7.169, "c": 2.816}, "sites": [["Mn", "4e", 0.25, 0.25, 0], ["Rh", "2c", 0.5, 0, 0.5], ["Pd", "2d", 0, 0, 0.5]], "relaxed_in": "r²SCAN", "starting_structure": "a calculated one from the Alexandria database"}, "values": {"plasma_frequency_eV": 4.43, "rms_fermi_velocity_1e5_m_per_s": 4.3, "resistivity_times_mean_free_path_1e-16_ohm_m2": 11.4, "lowest_plasma_frequency_eV": 4.05, "highest_plasma_frequency_eV": 4.82, "resistivity_times_mean_free_path_along_best_axis_1e-16_ohm_m2": 9.76, "resistivity_times_mean_free_path_along_worst_axis_1e-16_ohm_m2": 13.8}, "ground_state": {"method": "r²SCAN", "program": "dft", "energy_above_hull_meV_per_atom": 15, "magnetic_order": "antiferromagnetic"}, "notes_on_the_results": {"notes": ["The plasma frequency is 4.82 eV along c, 4.38 along a and 4.05 along b, with a root mean square of 4.43. On their own k-mesh, these sums have 0.58 states per eV and atom at the Fermi level.", "The resistivity times λ is 9.76 × 10⁻¹⁶ Ω m² along c, 11.3 along a and 13.8 along b, with a harmonic mean of 11.4.", "The remaining notes are on the crystal's structure and ground state.", "The crystal's relaxation began in space group P4/mmm with 4 atoms in the primitive cell, and didn't keep that symmetry."]}, "run_times": {"this_property": ["r²SCAN single point with band energies, 6 runs (8 atoms, 9×9×9 k-mesh, spin-polarised): from 14 s (bands at 125 k-points) to 49 s (bands at 320 k-points) on 16 vCPUs, summing to 2.8 min.", "BoltzTraP2, band interpolation and Boltzmann transport, 3 runs (8 atoms, 16 bands): from 7 s (125 irreducible k-points) to 12 s (729 irreducible k-points) on 4 vCPUs (AMD EPYC), summing to 28 s.", "Together these used 47 vCPU-minutes."]}}